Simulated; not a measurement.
{"formula": "S2O5F2", "space_group": "P-42_1c", "property": "relaxed structure and formation energy", "method": {"name": "r²SCAN+rVV10", "program": "dft", "known_error": "On crystals of molecules or chains in our tests, it missed measured formation enthalpies by 0.07 eV per atom and volumes by 3% on average. Its competing phases and elements may have used any of our builds. Put on one zero, their energies agreed within 0.13 meV per atom in nine of ten, but about one magnetic run in fifty ended in another state."}, "notes": ["A learned potential took the relaxation's first steps, and DFT finished it. No distortion of lower symmetry was looked for, except any that an order of spins or orbitals brings, so the crystal may be unstable against one.", "The hull is built from a list of measured and predicted phases of these elements, in the same method. Most of those were relaxed by a learned potential and then loosely by DFT, which in a few left the potential's cell as it was.", "The cohesive energy is relative to free atoms, and not to free molecules.", "A label such as O1 counts that element's sites, in the structure's order.", "Our list of phases has no other structure of this formula, so none was compared.", "In a crystal of molecules, the gap in r²SCAN+rVV10 was typically 35 to 45% narrower than by G₀W₀ in our tests."], "values": {"formation_energy_eV_per_atom": -1.448, "energy_above_hull_meV_per_atom": 0, "cohesive_energy_eV_per_atom": 3.91, "band_gap_eV": 6.69, "gap_is_direct": true, "least_direct_gap_eV": 6.69, "density_g_per_cm3": 2.42, "volume_Å3_per_atom": 13.87, "magnetic_order": "none", "dimensions_of_bonding": 0, "is_polar": false, "nearest_neighbours_Å": {"S–O": 1.41, "S–F": 1.54}, "neighbours": {"S": "3 O (2 at 1.41 and 1 at 1.62 Å) and 1 F at 1.54 Å", "O1": "2 S at 1.62 Å (123° apart)", "O2": "1 S at 1.41 Å", "O3": "1 S at 1.41 Å", "F": "1 S at 1.54 Å"}, "lowest_mixture_of_other_formulas": [{"formula": "SO2F2", "space_group": "P4_12_12", "share_of_atoms": 0.556, "formation_energy_eV_per_atom": -1.669, "structure_is_from": "the Materials Project"}, {"formula": "SO3", "space_group": "P2_1/c", "share_of_atoms": 0.444, "formation_energy_eV_per_atom": -1.164, "structure_is_from": "the Materials Project"}], "energy_above_that_mixture_meV_per_atom": -3}, "measured": ["Measured at 100 K: a = 7.521 Å and c = 9.261 Å (Blake and Žák, Acta Crystallographica C, 1993; COD 2002028). The relaxed volume is 4.7% smaller. In the measured cell, the relaxed fractional coordinates put every atom within 0.06 Å of its measured place.", "Measured: volume 14.55 Å³/atom (diffraction)."], "structure": {"cell": {"a": 7.412, "c": 9.089}, "sites": [["S", "8e", 0.0789, 0.3247, 0.1373], ["O", "4d", 0, 0.5, 0.2226], ["O", "8e", 0.0268, 0.7105, 0.0115], ["O", "8e", 0.1155, 0.2004, 0.2505], ["F", "8e", 0.0943, 0.2407, 0.585]], "relaxed_in": "r²SCAN+rVV10", "before_relaxation": {"source": "a measured one from the Crystallography Open Database", "space_group": "P-42_1c", "cell": {"a": 7.521, "c": 9.261}, "sites": [["S", "8e", 0.078, 0.3283, 0.137], ["O", "4d", 0, 0.5, 0.2194], ["O", "8e", 0.0234, 0.7064, 0.0131], ["O", "8e", 0.1132, 0.2065, 0.247], ["F", "8e", 0.0925, 0.2461, 0.5876]]}}, "notes_on_the_results": {"notes": ["Through its 3 O and 1 F, S shares a corner with 1 S (S–O–S 123°).", "The strongest bonds, judged by their lengths, form separate S₂O₅F₂ groups, and the shortest contact between those is O–F at 2.81 Å.", "The formation energy is relative to orthorhombic S₈, O₂ molecules and F₂ molecules.", "The relaxed crystal is itself among the listed phases, one from the Materials Project, and the Materials Project or the COD lists a sample in its space group.", "No moments survive from a start with parallel spins.", "The band gap is direct, at Γ. The valence bands are as high at Z, to within 0.01 eV."]}, "run_times": {"relaxation_and_ground_state": ["The learned potential PET-MAD, first guess at the structure, which DFT may not use (36 atoms): 11 s on 4 vCPUs (Intel Xeon).", "r²SCAN+rVV10 single point (36 atoms, 3×3×3 k-mesh, spin-polarised): 32 s on 4 vCPUs (Intel Xeon 6975P-C).", "r²SCAN+rVV10 relaxation (36 atoms, 3×3×3 k-mesh, 11 steps): 16 s on 16 vCPUs (AMD EPYC).", "r²SCAN+rVV10 relaxation (36 atoms, 72 k-points, 2 steps): 62 s on 4 vCPUs (Intel Xeon Platinum 8488C).", "r²SCAN+rVV10 single point with band energies (36 atoms, 3×3×3 k-mesh, bands at 29 k-points): 20 s on 16 vCPUs (Intel Xeon).", "r²SCAN+rVV10 single point with band energies (36 atoms, 3×3×3 k-mesh, bands at 12 k-points): 28 s on 4 vCPUs (AMD EPYC 9R45).", "Together these used 18 vCPU-minutes."]}}